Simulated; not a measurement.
{"material": "amorphous Al₅₄Hf₄₆ oxynitride with 17% N", "nominal_atomic_percent": {"Al": 20.81, "Hf": 17.73, "N": 10.45, "O": 51.01}, "how_its_cells_were_made": "The learned potential PET-MAD-S 1.6 cooled 6 melts of about 97 atoms (starting temperature 3900 to 4400 K) at 86 to 97 K/ps, with its pressure corrected to DFT's, to 45% of their starting temperature, and then to 300 K in a few ps. VASP, in r²SCAN+rVV10 without spin, then relaxed each glass's atoms and volume at 0 K. Springs kept the hot anions from pairing. So fast a quench leaves more disorder than a real glass has, and the composition may really crystallise or unmix.", "cell": "Number 1 of 6. One cell's values scatter about the glass's.", "atoms_in_the_cell": {"Al": 20, "Hf": 17, "N": 10, "O": 49}, "structure": {"method": "A learned potential's quench, last relaxed in r²SCAN+rVV10 by our DFT code.", "cubic_cell_side_angstrom": 10.395, "positions_angstrom": {"Al": [[1.88, 0.11, 9.57], [1.79, 2.92, 8.23], [0.67, 5.55, 9.63], [1.13, 2.71, 0.91], [8.39, 9.38, 6.17], [5.36, 0.05, 5.74], [0.57, 8.28, 4.38], [2.93, 0.01, 3.83], [0.32, 8.6, 8.3], [8.5, 5.44, 4.6], [5.65, 2.76, 1.01], [3.94, 5.32, 7.84], [3.19, 7.52, 9.6], [5.93, 5.79, 10.32], [7.25, 2.79, 9.06], [3.79, 0.83, 1.38], [6.57, 0.33, 2.84], [8.53, 0.06, 8.45], [5.95, 4.62, 2.99], [6.33, 6.84, 4.94]], "Hf": [[6.01, 8.14, 7.8], [3.29, 4.68, 0.8], [0.75, 5.64, 2.8], [8.62, 4.61, 0.94], [3.09, 8.38, 6.41], [4.79, 7.99, 2.2], [0.55, 0.54, 5.73], [7.96, 5.43, 7.91], [3.61, 5.72, 4.51], [8.78, 2.61, 3.21], [5.83, 3.14, 5.61], [0.89, 5.59, 6.46], [9.01, 2.73, 6.45], [8.26, 7.87, 2.23], [4.8, 0.76, 8.67], [2.56, 2.88, 3.99], [9.45, 0.61, 0.64]], "N": [[8.41, 1.52, 9.61], [3.92, 7.18, 7.94], [6.51, 8.89, 2.56], [9.37, 4.7, 3.17], [7.12, 3.43, 2.08], [9.35, 5.1, 6.21], [8.89, 0.69, 6.7], [4.42, 3.76, 3.92], [1.74, 7.08, 5.28], [7.3, 3.54, 7.37]], "O": [[6.76, 6.77, 9.08], [5.92, 1.0, 4.36], [9.46, 4.88, 9.22], [0.54, 2.51, 7.11], [6.91, 6.69, 6.63], [9.8, 2.73, 1.32], [3.6, 9.54, 2.36], [6.62, 9.95, 8.66], [7.14, 4.4, 9.88], [2.27, 6.13, 10.16], [1.19, 1.0, 0.58], [1.91, 8.72, 9.41], [1.32, 9.38, 6.94], [1.77, 3.8, 2.14], [10.33, 7.47, 2.98], [5.22, 1.58, 6.78], [2.65, 1.41, 8.48], [4.49, 9.6, 7.38], [2.75, 1.37, 2.72], [10.35, 10.18, 9.15], [3.68, 0.01, 10.21], [1.35, 9.79, 4.11], [0.56, 6.76, 8.17], [4.6, 7.25, 5.4], [6.64, 9.17, 5.97], [4.65, 7.33, 0.32], [9.02, 9.08, 0.89], [5.37, 6.37, 3.35], [8.88, 8.66, 7.77], [7.73, 2.72, 4.9], [9.65, 9.19, 5.05], [5.51, 1.09, 1.66], [3.77, 2.69, 0.82], [10.27, 2.09, 4.55], [5.21, 4.82, 1.33], [1.46, 3.68, 9.86], [2.45, 1.39, 5.27], [5.71, 2.24, 9.64], [0.05, 5.68, 0.93], [4.56, 4.66, 6.34], [7.96, 7.1, 4.21], [6.75, 4.95, 4.66], [2.9, 6.09, 2.57], [7.47, 6.31, 1.23], [1.73, 4.61, 4.7], [2.27, 4.56, 7.62], [8.28, 0.79, 2.45], [4.51, 4.91, 9.43], [3.95, 9.64, 5.01]]}}, "density": {"method": "The volume that VASP's r²SCAN+rVV10 gave after the learned potential's quench.", "known_error": "It was 4% from the measured density (root mean square) in 45 oxide glasses and dense films.", "g_per_cm3": 6.65}, "thermal_conductivity": {"method": "Calculated by the harmonic theory of Allen and Feldman, in r²SCAN+rVV10 without spin, by our plane-wave PAW DFT code. That relaxed the cell's atoms again at its volume, to 0.003 eV/Å, and found its force constants by perturbation theory, at 500 eV and Γ. They were interpolated to 4×4×4 wavevectors, with the long-ranged forces of the Born charges. A mode's diffusivity sums its couplings to the others by the heat flux, and we gave that sum's delta function a Gaussian's standard deviation of 1.4 meV, which is four spacings of the lower half of the modes. The modes have Bose–Einstein statistics, and the structure is frozen at every temperature. Anharmonicity, the long free paths of sound waves, any electrons' heat and a film's interfaces are left out.", "known_error": "It usually reads low, and it failed its check on films. For about 55 bulk oxide glasses at room temperature, it gave a median 0.8 of the measured value, and 0.65 to 1.1 for eight in ten. About a quarter of those were measured as diffusivities, which we multiplied by our own heat capacities. For 19 oxide and nitride films the median was 0.8 too, but that range was 0.5 to 1.6, and it predicted the changes between one laboratory's films no better than assuming none. In–Zn and In–Ga–Zn oxides read 0.45 to 0.75, and no oxide of Hf or Zr could be checked. Other temperatures are nearly unchecked, and the cold values can be much lower still, as Si₃N₄'s was at 100 K.", "cautions": ["Some of these results are doubtful; see the notes after them."], "at_300_k_w_per_m_k": 0.875, "along_x_y_and_z_at_300_k_w_per_m_k": [0.883, 0.879, 0.863], "by_temperature_w_per_m_k": {"100 K": 0.359, "150 K": 0.54, "200 K": 0.684, "250 K": 0.794, "300 K": 0.875, "400 K": 0.981, "500 K": 1.04, "600 K": 1.08}, "notes_on_the_results": {"cautions": ["In this cell, the Bragg reflections are near or over our limit for a glass, so there may be some crystalline order."]}}, "dielectric_response": {"method": "Perturbation theory in r²SCAN+rVV10 by our DFT code, on a shifted 2×2×2 mesh, with the ions' part from the harmonic modes at Γ. One soft mode can dominate that part in a cell.", "known_error": "These weren't themselves checked against measurements. In 356 oxide cells both constants were a median 2% above those of a method in VASP, whose static constant erred by about 25% against measured oxides. That one was 1.6 to 1.8 times too high for five of nine films with much La or Zr, and only 0.4 to 0.6 of the four highest measured constants, those of Nb₂O₅, SrTa₂O₆, LaLuO₃ and a bismuth borate.", "electronic_dielectric_constant": 4.0, "static_dielectric_constant": 14.3, "mean_born_charges_e": {"Al": 2.93, "Hf": 4.63, "N": -2.73, "O": -2.24}}, "run_times": ["r²SCAN+rVV10 relaxation, perturbation theory with a field and Allen–Feldman sums in our DFT code (96 atoms): 528 s on 16 vCPUs (AMD EPYC)."]}